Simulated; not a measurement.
{"property": "formation energy and charge levels of a defect in a 2D semiconductor or insulator", "host": "monolayer MoTe₂ (2H)", "formula": "MoTe2", "defect": "Ru on a site of Te", "symbol": "Ru_Te", "series": ["Atoms on a site of Te, in monolayer MoTe₂, with what is put in changing", "Monolayers with Ru on the site of an anion, with the host changing"], "method": "Plane-wave PAW DFT in our DFT code, on a free-standing monolayer that repeats only in its plane, with no symmetry and no vibrations. r²SCAN+rVV10 made 101 rough relaxations in a cell of 36 sites at one k-point, from different sites, remade bonds, random moves and net spins, and from the lowest neutral shapes among 120 relaxations in the learned potential PET-MAD and in another. r²SCAN+rVV10 relaxed the lowest few at each charge in the main cell of 108 sites at Γ, and HSE06, which has no dispersion here, relaxed the lowest few of those, and each charge's shape at the next. r²SCAN+rVV10 also tried HSE06's lowest. rev-vdW-DF2 relaxed only r²SCAN+rVV10's lowest, or failing that HSE06's. Each of these three functionals has its own lattice, which is held. Forces were brought under 0.025 eV/Å. The charges from −2 to +2 were tried. The screened hybrid is a single point on HSE06's structure. It is r²SCAN with a share of exact exchange that follows the sheet's calculated screening, from 5% at short range to 100% at long range. Spin–orbit coupling is only in the values that name it, which are single points with any moment along the normal. Each listed charge's lowest state in the main cell was tested by our DFT code's search for lower electronic states. A charged cell is corrected to a lone defect by our own form of the dielectric-slab correction (after Komsa and others, Phys. Rev. X 4, 031044), with r²SCAN+rVV10's static polarisabilities and the far atoms' potentials.", "lab_check_and_known_error": "This kind missed its lab check for levels, sites and ionisation energies, and passed it for the type of doping. The levels were measured by tunnelling in Mo and W dichalcogenides on substrates, while these sheets are free, and are themselves uncertain by 0.1 to 0.35 eV. With spin–orbit shifts added, HSE06's one-electron levels missed 21 measured depths by 0.30 eV on average (14% of the gap, against a mark of 10%), mostly by being shallower, and ordered 87% of clearly different pairs rightly. Its charge transition levels missed 12 by 0.29 eV (15%), the screened hybrid's by 0.27 (14%), and both ordered only 55% rightly. HSE06 had the measured type of doping in 24 of 26 cases, and the site, shape or spin in 10 of 14, some of them measured on thicker crystals, and two hosts' ionisation energies missed by 3% on average. Before doubtful measurements were set aside those were 25 of 29, 10 of 15 and, for three hosts, 6%. No formation energy was checked against a measurement. In r²SCAN+rVV10, and mostly in Mo and W dichalcogenides, a cell about twice as large moved formation energies and levels by 0.02 eV on average (under 1% of the mean energy or gap), though a shallow carrier's can move by 0.2. In that functional VASP repeated 49 formation energies to 0.02 eV on average (0.7% of their mean size), and 99 levels to under 0.01 eV (0.3% of the gap). In 59 cases from across this kind, a search with three times the starts found an HSE06 state that was over 0.1 eV lower (4% of a typical gap) at 10 of 195 charges, by up to 0.85 eV, though at none in a Mo or W dichalcogenide.", "definitions": "A defect counts as named while its guests stay near their sites and no other atom leaves its own by most of a bond. Other defects of the same atoms, such as swaps, weren't searched in full. Charge transition levels are thermodynamic, between the lowest shapes and spins found at each charge, and include the weakly screened energy of charging a sheet in vacuum. Of the band gaps, only the screened hybrid's and G₀W₀'s have that energy too, so a level just beyond another method's edge (a negative depth) can be inside a free sheet's gap. The screened hybrid's depths can be a few tenths of an eV too large, as its gap is mostly wider than G₀W₀'s and lacks spin–orbit coupling. A substrate or a dielectric would narrow the gap, and make donors and acceptors shallower. A carrier spreads over the cell if its mean weight on the outer half of the atoms is over 60% of that on all. A charge that is only such a carrier isn't counted, and a method that doesn't hold a charge has no value for its levels. A defect that is positive at mid-gap acts as a donor, and one that is negative as an acceptor, while a neutral one may still be a deep trap. There two charges are given where a level lies within 0.1 eV, and a neutral defect's spread carrier counts as given up. The screening length is 2π times the in-plane polarisability. One-electron levels are Kohn–Sham eigenvalues above that method's valence band, aligned by the far atoms with no charge correction. They're among the ten bands on either side of the last filled one, less those that spread over the cell. Without spin or spin–orbit coupling each holds two electrons. HSE06's solid reservoirs have r²SCAN+rVV10's cells, which are scaled to its own minimum unless they hold layers, chains or molecules. In a limit that is rich in one of the host's elements, the monolayer sets the other's, and no further compound is considered. A method in which the monolayer is unstable against its elements has no such limits. Heights count from the bent sheet, and nearest atoms are in Å from the defect's middle, with z along the normal. Moments are Hirshfeld's. A small v is a vacancy.", "notes": ["HSE06 suits metals poorly, so its formation energies that rest on metallic Ru are less sure, though the levels don't rest on that. In HSE06, r²SCAN+rVV10 and rev-vdW-DF2 that metal has a cohesion of about 5.3, 6.7 and 7.2 eV an atom.", "In HSE06 the level to the charge +2 lies well inside the valence band, and isn't listed.", "In HSE06 the level to the charge -2 lies well inside the conduction band, and isn't listed."], "host_values": {"lattice_constants_Å": {"HSE06": [3.512], "r²SCAN+rVV10": [3.54], "rev-vdW-DF2": [3.538]}, "bonds_in_HSE06_Å": {"Mo–Te": [2.7]}, "band_gap_eV": {"HSE06": 1.57, "screened hybrid": 1.9, "r²SCAN+rVV10": 1.17, "rev-vdW-DF2": 1.11, "r²SCAN+rVV10 with spin–orbit coupling": 1.04, "G₀W₀ from r²SCAN, on HSE06's structure": 1.67}, "valence_band_from_the_vacuum_eV": {"HSE06": -5.22, "screened hybrid": -5.4, "r²SCAN+rVV10": -5.08, "rev-vdW-DF2": -5.08, "r²SCAN+rVV10 with spin–orbit coupling": -4.95}, "static_screening_length_in_r²SCAN+rVV10_Å": 67.6, "carriers_trapped_by_the_perfect_sheet": {"about": "In the same cells and methods, the sheet with no defect was searched for a pair of holes or of electrons that traps itself, from joined atoms and broken bonds, and in HSE06 for a single carrier, from a few distortions. A positive depth means that they are lower trapped than in the band, and a negative one that the state is metastable. No barrier to trapping was calculated, and none of this was checked against a measurement.", "states": [{"carriers": "an electron", "structure_in_HSE06": "No bond is made or broken. The largest moment is 0.78 μB, on Mo.", "transition": "(0/-1)", "below_the_conduction_band_eV": {"HSE06": -0.06, "screened hybrid": 0.02}}, {"carriers": "two electrons", "structure_in_HSE06": "No bond is made or broken. The largest moment is 0.80 μB, on Mo.", "transition": "(0/-2)", "below_the_conduction_band_eV": {"HSE06": -0.33, "screened hybrid": -0.24}}]}, "formation_energy_eV_per_formula_unit": {"HSE06": -1.0, "r²SCAN+rVV10": -0.66, "rev-vdW-DF2": -0.53}}, "formation_energy_when_neutral_eV": {"from hcp Ru and solid Te (P3_121)": {"HSE06": 3.46, "r²SCAN+rVV10": 3.69, "rev-vdW-DF2": 3.49}, "on the two limits": "They are lower bounds, since a guest's own compounds with the host's elements may form first, which can raise them by several eV.", "Mo-rich, with Ru from hcp Ru": {"HSE06": 2.96, "r²SCAN+rVV10": 3.35, "rev-vdW-DF2": 3.22}, "Te-rich, with Ru from hcp Ru": {"HSE06": 3.46, "r²SCAN+rVV10": 3.69, "rev-vdW-DF2": 3.49}}, "charge_with_the_Fermi_level_at_mid_gap": {"HSE06": "0", "screened hybrid": "0", "r²SCAN+rVV10": "0", "rev-vdW-DF2": "0"}, "charges_stable_within_the_gap": {"HSE06": [1, 0, -1], "screened hybrid": [1, 0, -1]}, "charge_transition_levels": [{"transition": "(+1/0)", "from_the_vacuum_eV": {"HSE06": -5.03, "screened hybrid": -5.08, "r²SCAN+rVV10": -5.15, "rev-vdW-DF2": -5.46, "r²SCAN+rVV10 with spin–orbit coupling": -5.13}, "above_the_valence_band_eV": {"HSE06": 0.18, "screened hybrid": 0.32, "r²SCAN+rVV10": -0.07, "rev-vdW-DF2": -0.38, "r²SCAN+rVV10 with spin–orbit coupling": -0.19}, "below_the_conduction_band_eV": {"HSE06": 1.39, "screened hybrid": 1.59, "r²SCAN+rVV10": 1.25, "rev-vdW-DF2": 1.49, "r²SCAN+rVV10 with spin–orbit coupling": 1.23}}, {"transition": "(0/-1)", "from_the_vacuum_eV": {"HSE06": -4.28, "screened hybrid": -4.23, "r²SCAN+rVV10": -4.27, "rev-vdW-DF2": -4.23, "r²SCAN+rVV10 with spin–orbit coupling": -4.25}, "above_the_valence_band_eV": {"HSE06": 0.94, "screened hybrid": 1.17, "r²SCAN+rVV10": 0.81, "rev-vdW-DF2": 0.85, "r²SCAN+rVV10 with spin–orbit coupling": 0.7}, "below_the_conduction_band_eV": {"HSE06": 0.63, "screened hybrid": 0.73, "r²SCAN+rVV10": 0.37, "rev-vdW-DF2": 0.26, "r²SCAN+rVV10 with spin–orbit coupling": 0.34}}], "agreement_of_the_methods": "HSE06, r²SCAN+rVV10 and rev-vdW-DF2 agree on the sign of the formation energy from the elements, and span 0.23 eV, or 6% of the largest. HSE06, screened hybrid, r²SCAN+rVV10 and rev-vdW-DF2 agree on its charge at mid-gap. From the vacuum, the 4 functionals' (+1/0) levels span 0.43 eV, or 27% of HSE06's gap. From the vacuum, the 4 functionals' (0/-1) levels span 0.05 eV, or 3% of HSE06's gap.", "states": [{"charge": 1, "method": "HSE06", "net_spin_μB": 3, "structure": "One Ru lies 0.51 Å inwards from a site of Te, with 3 Mo at 2.55 Å and 1 Te at 2.97 Å.", "largest_moments_μB": ["Ru 2.26", "Mo 0.19", "Mo 0.19", "Mo 0.19", "Te 0.13"], "Bader_charges_e": ["Ru -0.08"], "one_electron_levels_in_the_gap_eV": {"HSE06": ["1.16 (×2): up, empty, 63% on Mo, 28% on Te, 9% on Ru", "1.14 (×2): down, empty, 46% on Mo, 32% on Ru, 22% on Te", "1.21 (×2): down, empty, 62% on Mo, 23% on Te, 15% on Ru", "1.29: down, empty, 55% on Ru, 28% on Te, 17% on Mo"], "r²SCAN+rVV10 with spin–orbit coupling": ["0.61 (×3): empty", "0.65: empty", "0.69: empty", "0.74 (×2): empty"]}, "charge_correction_eV": 0.66, "nearest_atoms": ["Ru 0.00 0.00 1.24", "Mo 0.00 -2.17 -0.09", "Mo 1.88 1.09 -0.09", "Mo -1.88 1.09 -0.09", "Te 0.00 0.00 -1.73", "Te -1.74 3.00 1.79", "Te -3.47 0.00 1.79", "Te 1.73 -3.00 1.79", "Te 3.46 0.00 1.79", "Te 1.73 3.01 1.79", "Te -1.74 -3.00 1.79", "Mo 3.41 -1.97 -0.04", "Mo -3.42 -1.97 -0.04", "Mo 0.00 3.94 -0.04"], "next_states_found": [{"higher_by_eV": {"HSE06": 0.15}, "net_spin_μB": 1, "structure": "One Ru lies 0.72 Å inwards and 0.83 Å sideways from a site of Te, with 4 Mo at 2.37 (×2), 2.92 and 3.36 Å and 3 Te at 2.83 (×2) and 2.93 Å."}, {"higher_by_eV": {"HSE06": 0.42}, "net_spin_μB": 1, "structure": "One Ru lies 0.56 Å inwards from a site of Te, with 3 Mo at 2.51 (×2) and 2.54 Å and 1 Te at 2.94 Å."}]}, {"charge": 0, "method": "HSE06", "net_spin_μB": 0, "structure": "One Ru lies 0.64 Å inwards and 0.85 Å sideways from a site of Te, with 4 Mo at 2.33 (×2), 2.92 and 3.35 Å and 3 Te at 2.83 (×2) and 3.11 Å.", "Bader_charges_e": ["Ru -0.35"], "one_electron_levels_in_the_gap_eV": {"HSE06": ["1.06: empty, 54% on Mo, 27% on Ru, 19% on Te"], "r²SCAN+rVV10 with spin–orbit coupling": ["0.56 (×2): empty"]}, "nearest_atoms": ["Ru 0.00 0.00 1.08", "Mo 0.90 -1.73 -0.19", "Mo -1.05 1.65 -0.19", "Mo 2.32 1.35 -0.07", "Te -0.94 -2.56 1.80", "Te -2.69 0.48 1.80", "Te 0.67 0.39 -1.94", "Te 4.08 0.37 1.73", "Te 2.36 3.35 1.73", "Mo -2.76 -1.59 0.04", "Te -1.03 3.49 1.74", "Te 2.51 -2.63 1.74", "Te -1.04 -2.62 -1.84", "Te -2.80 0.42 -1.84"], "next_states_found": [{"higher_by_eV": {"HSE06": 0.11}, "net_spin_μB": 2, "structure": "One Ru lies 0.60 Å inwards and 0.74 Å sideways from a site of Te, with 4 Mo at 2.41 (×2), 2.88 and 3.46 Å and 3 Te at 2.89 (×2) and 3.02 Å. Its moments are opposed (a broken-symmetry state), so this isn't a true gap between multiplets."}, {"higher_by_eV": {"HSE06": 0.27}, "net_spin_μB": 2, "structure": "One Ru lies 0.07 Å inwards and 0.05 Å sideways from a site of Te, with 3 Mo at 2.63 (×2) and 2.68 Å and 4 Te at 3.36 (×2) and 3.40 (×2) Å."}]}, {"charge": -1, "method": "HSE06", "net_spin_μB": 1, "structure": "One Ru lies 0.67 Å inwards and 0.88 Å sideways from a site of Te, with 4 Mo at 2.33 (×2), 2.96 and 3.33 Å and 3 Te at 2.80 (×2) and 3.06 Å.", "largest_moments_μB": ["Ru 0.84", "Mo 0.55", "Mo -0.23", "Mo -0.23", "Mo 0.10", "Mo 0.10", "Mo -0.10"], "Bader_charges_e": ["Ru -0.33"], "one_electron_levels_in_the_gap_eV": {"HSE06": ["0.00: up, filled, 48% on Mo, 43% on Te, 9% on Ru", "0.06: up, filled, 48% on Mo, 33% on Te, 19% on Ru", "0.40: up, filled, 60% on Mo, 22% on Te, 18% on Ru", "0.02: down, filled, 48% on Mo, 44% on Te, 7% on Ru", "0.22: down, filled, 46% on Mo, 32% on Te, 22% on Ru"], "r²SCAN+rVV10 with spin–orbit coupling": ["0.06: filled", "0.17: filled", "0.36: filled", "0.97: empty"]}, "charge_correction_eV": 0.65, "nearest_atoms": ["Ru 0.00 0.00 1.05", "Mo 0.94 -1.74 -0.19", "Mo -1.03 1.69 -0.19", "Mo 2.37 1.37 -0.07", "Te -0.90 -2.55 1.80", "Te -2.66 0.50 1.80", "Te 0.69 0.40 -1.91", "Mo -2.75 -1.58 0.03", "Te 4.11 0.38 1.73", "Te 2.38 3.37 1.73", "Te -1.00 3.53 1.73", "Te 2.55 -2.63 1.73", "Te -1.01 -2.62 -1.84", "Te -2.78 0.44 -1.84"]}], "lowest_neutral_shapes_of_the_search": [{"method": "r²SCAN+rVV10, roughly, in the small cell", "above_the_lowest_eV": 0.0, "net_spin_μB": 0, "structure": "One Ru lies 0.63 Å inwards and 0.86 Å sideways from a site of Te, with 4 Mo at 2.33 (×2), 2.95 and 3.38 Å and 3 Te at 2.86 (×2) and 3.13 Å."}, {"method": "r²SCAN+rVV10, roughly, in the small cell", "above_the_lowest_eV": 0.42, "net_spin_μB": 2, "structure": "One Ru lies 0.39 Å inwards and 0.05 Å sideways from a site of Te, with 3 Mo at 2.52 Å and 1 Te at 3.24 Å."}, {"method": "r²SCAN+rVV10, roughly, in the small cell", "above_the_lowest_eV": 0.49, "net_spin_μB": 4, "structure": "One Ru lies 0.64 Å inwards and 0.17 Å sideways from a site of Te, with 3 Mo at 2.49, 2.52 and 2.56 Å and 2 Te at 2.84 and 3.39 Å."}], "run_times": ["r²SCAN+rVV10 single point in our DFT code (36 atoms): 14 s on 4 vCPUs (AMD EPYC).", "r²SCAN+rVV10 rough relaxations of the search, up to eight in turn, in our DFT code, 21 runs (36 atoms): 77 to 1,187 s each on 4 vCPUs (AMD EPYC 9755).", "relaxations with a learned potential, and not DFT (36 atoms): 3 s on one shared H100.", "relaxations with the learned potential PET-MAD, and not DFT (36 atoms): 56 s on 16 vCPUs (Intel Xeon).", "r²SCAN+rVV10 single point in our DFT code, 7 runs (108 atoms): 43 to 216 s each on 16 vCPUs (AMD EPYC, AMD EPYC 9755, Intel Xeon 6975P-C).", "r²SCAN+rVV10 relaxation in our DFT code, 18 runs (108 atoms): 158 to 819 s each on 16 vCPUs (AMD EPYC 9755, Intel Xeon 6975P-C, Intel Xeon Platinum 8488C).", "HSE06 single point in our DFT code (108 atoms): 14 s on one H100.", "HSE06 relaxation in our DFT code, 16 runs (108 atoms): 17 to 67 s each on one H100.", "HSE06 search for a lower electronic state in our DFT code, 5 runs (108 atoms): 55 to 92 s each on one H100.", "r²SCAN+rVV10 search for a lower electronic state in our DFT code, 6 runs (108 atoms): 500 to 2,340 s each on 16 vCPUs (AMD EPYC 9755, Intel Xeon 6975P-C).", "screened hybrid single point in our DFT code (108 atoms): 31 s on one H200.", "screened hybrid single point with a search for a lower electronic state in our DFT code, 5 runs (108 atoms): 63 to 177 s each on one H100.", "rev-vdW-DF2 single point in our DFT code (108 atoms): 26 s on 16 vCPUs (AMD EPYC).", "rev-vdW-DF2 relaxation with a search for a lower electronic state in our DFT code, 5 runs (108 atoms): 125 to 355 s each on 16 vCPUs (AMD EPYC 9755, Intel Xeon 6975P-C).", "r²SCAN+rVV10 spin–orbit single point in our DFT code (108 atoms): 15 s on one H200.", "r²SCAN+rVV10 spin–orbit single point with a search for a lower electronic state in our DFT code, 5 runs (108 atoms): 23 to 58 s each on one H100."]}